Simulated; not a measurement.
{"formula": "C18H24Cl2N4O2", "space_group": "P-1", "property": "electric field gradients and quadrupole couplings", "method": {"name": "r²SCAN+rVV10", "program": "dft", "known_error": "In our tests on 74 crystals, 83 quadrupole couplings of various elements lay typically 10% from the measured ones, and within 25% four times in five, though small ones can be far off."}, "notes": ["The gradients are for atoms at rest. Vzz is the tensor's principal value of largest size. A coupling is the size of eQVzz/h, for the isotope's tabulated quadrupole moment Q (Stone, IAEA, INDC(NDS)-0833, 2021). A site's number counts its element's sites in the structure's order.", "Our tests had no ²H, and no ¹⁴N in a molecule. Where water or a CH₃, NH₃ or NH₄ group turns, a measured coupling is an average, and can be far smaller.", "The remaining notes are on the crystal's structure and ground state.", "In a crystal of molecules, the gap in r²SCAN+rVV10 was typically 35 to 45% narrower than by G₀W₀ in our tests."], "caution": "Some of these results are doubtful; see the notes after them.", "values": {"sites": {"C1": {"Vzz_1e21_V_per_m2": 0.89, "asymmetry": 0.92}, "C2": {"Vzz_1e21_V_per_m2": 1.45, "asymmetry": 0.37}, "C3": {"Vzz_1e21_V_per_m2": 2.51, "asymmetry": 0.38}, "C4": {"Vzz_1e21_V_per_m2": -2.55, "asymmetry": 0.24}, "C5": {"Vzz_1e21_V_per_m2": -2.45, "asymmetry": 0.68}, "C6": {"Vzz_1e21_V_per_m2": 2.76, "asymmetry": 0.04}, "C7": {"Vzz_1e21_V_per_m2": -2.69, "asymmetry": 0.19}, "C8": {"Vzz_1e21_V_per_m2": 2.9, "asymmetry": 0.07}, "C9": {"Vzz_1e21_V_per_m2": 2.49, "asymmetry": 0.4}, "H1": {"Vzz_1e21_V_per_m2": 2.37, "asymmetry": 0.21, "isotope": "2H", "quadrupole_coupling_size_MHz": 0.164, "highest_NQR_line_MHz": 0.132}, "H2": {"Vzz_1e21_V_per_m2": 2.68, "asymmetry": 0.05, "isotope": "2H", "quadrupole_coupling_size_MHz": 0.185, "highest_NQR_line_MHz": 0.141}, "H3": {"Vzz_1e21_V_per_m2": 2.91, "asymmetry": 0.07, "isotope": "2H", "quadrupole_coupling_size_MHz": 0.201, "highest_NQR_line_MHz": 0.155}, "H4": {"Vzz_1e21_V_per_m2": 2.63, "asymmetry": 0.04, "isotope": "2H", "quadrupole_coupling_size_MHz": 0.181, "highest_NQR_line_MHz": 0.138}, "H5": {"Vzz_1e21_V_per_m2": 2.66, "asymmetry": 0.03, "isotope": "2H", "quadrupole_coupling_size_MHz": 0.184, "highest_NQR_line_MHz": 0.139}, "H6": {"Vzz_1e21_V_per_m2": 2.86, "asymmetry": 0.05, "isotope": "2H", "quadrupole_coupling_size_MHz": 0.198, "highest_NQR_line_MHz": 0.151}, "H7": {"Vzz_1e21_V_per_m2": 3.54, "asymmetry": 0.12, "isotope": "2H", "quadrupole_coupling_size_MHz": 0.245, "highest_NQR_line_MHz": 0.191}, "H8": {"Vzz_1e21_V_per_m2": 2.57, "asymmetry": 0.04, "isotope": "2H", "quadrupole_coupling_size_MHz": 0.177, "highest_NQR_line_MHz": 0.135}, "H9": {"Vzz_1e21_V_per_m2": 3.54, "asymmetry": 0.13, "isotope": "2H", "quadrupole_coupling_size_MHz": 0.244, "highest_NQR_line_MHz": 0.191}, "H10": {"Vzz_1e21_V_per_m2": 2.72, "asymmetry": 0.17, "isotope": "2H", "quadrupole_coupling_size_MHz": 0.188, "highest_NQR_line_MHz": 0.149}, "H11": {"Vzz_1e21_V_per_m2": 2.83, "asymmetry": 0.04, "isotope": "2H", "quadrupole_coupling_size_MHz": 0.195, "highest_NQR_line_MHz": 0.148}, "H12": {"Vzz_1e21_V_per_m2": 2.9, "asymmetry": 0.05, "isotope": "2H", "quadrupole_coupling_size_MHz": 0.2, "highest_NQR_line_MHz": 0.153}, "O": {"Vzz_1e21_V_per_m2": -13.7, "asymmetry": 0.81, "isotope": "17O", "quadrupole_coupling_size_MHz": 8.49, "highest_NQR_line_MHz": 2.32}, "N1": {"Vzz_1e21_V_per_m2": -4.06, "asymmetry": 0.91, "isotope": "14N", "quadrupole_coupling_size_MHz": 2.01, "highest_NQR_line_MHz": 1.96}, "N2": {"Vzz_1e21_V_per_m2": -4.96, "asymmetry": 0.57, "isotope": "14N", "quadrupole_coupling_size_MHz": 2.45, "highest_NQR_line_MHz": 2.19}, "Cl": {"Vzz_1e21_V_per_m2": 0.87, "asymmetry": 0.51, "Vzz_axis": "at 51° to the line to its nearest atom, an H", "isotope": "35Cl", "quadrupole_coupling_size_MHz": 1.72, "highest_NQR_line_MHz": 0.896}}}, "structure": {"cell": {"a": 6.79, "b": 8.574, "c": 8.668, "alpha": 70.84, "beta": 80.13, "gamma": 70.46}, "sites": [["C", "2i", 0.0203, 0.4542, 0.0898], ["C", "2i", 0.1403, 0.263, 0.1167], ["C", "2i", 0.152, 0.1097, 0.7215], ["C", "2i", 0.1755, 0.1064, 0.5599], ["C", "2i", 0.1751, 0.1669, 0.2909], ["C", "2i", 0.2383, 0.9544, 0.837], ["C", "2i", 0.2814, 0.9543, 0.5163], ["C", "2i", 0.3426, 0.8015, 0.7934], ["C", "2i", 0.3666, 0.7985, 0.6323], ["H", "2i", 0.0099, 0.3567, 0.4125], ["H", "2i", 0.0548, 0.2009, 0.0711], ["H", "2i", 0.0701, 0.2278, 0.7539], ["H", "2i", 0.1106, 0.516, 0.1313], ["H", "2i", 0.1296, 0.532, 0.8373], ["H", "2i", 0.2264, 0.9481, 0.9651], ["H", "2i", 0.271, 0.5443, 0.4423], ["H", "2i", 0.2929, 0.2477, 0.0466], ["H", "2i", 0.3198, 0.4339, 0.6213], ["H", "2i", 0.3364, 0.9102, 0.2817], ["H", "2i", 0.4056, 0.6831, 0.8888], ["H", "2i", 0.4483, 0.6807, 0.5993], ["O", "2i", 0.2076, 0.4854, 0.5458], ["N", "2i", 0.1123, 0.2342, 0.4162], ["N", "2i", 0.2781, 0.9984, 0.3482], ["Cl", "2i", 0.4253, 0.6732, 0.2214]], "relaxed_in": "r²SCAN+rVV10", "starting_structure": "a measured one from the Crystallography Open Database"}, "ground_state": {"method": "r²SCAN+rVV10", "program": "dft", "energy_above_hull_meV_per_atom": 121, "magnetic_order": "none"}, "notes_on_the_results": {"notes": ["By Löwdin's projections, Cl's p orbital along the axis of Vzz holds 1.88 electrons, and the two across it 1.90 each on average. These counts move charge from anions to cations, so they compare only between sites with like neighbours, and to about 0.03 electron. In our tests an imbalance of under 0.2 electron followed the gradient poorly.", "Where the asymmetry is near 1, Vzz's sign and axis say little."]}, "run_times": {"this_property": ["r²SCAN+rVV10 single point with electric field gradients (50 atoms, 100 k-points): 22 s on 16 vCPUs (AMD EPYC).", "r²SCAN+rVV10 single point (50 atoms, 100 k-points): 32 s on 16 vCPUs (AMD EPYC).", "Together these used 14 vCPU-minutes."]}}